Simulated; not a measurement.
{"formula": "In6WO12", "space_group": "R-3", "property": "doping limits", "method": {"name": "r²SCAN supercells of the charged native defects, at one k-point, corrected for their size, and set against HSE06's band edges, with the energies of some that come near setting a limit from a larger supercell of 152 atoms", "program": "VASP 6.6.1, with our DFT code for the band edges and the permittivity, and pydefect 0.10.1 for the correction", "known_error": "Where two crystals' limits differed by 0.75 eV or more, the one with the lower value had reached the higher measured carrier density in 26 of 26 p-type pairs, mostly against three oxides, and 36 of 47 n-type ones, and in wide gaps the limits can be too hopeful by 0.7 eV or more."}, "notes": ["The limits are from vacancies of In, W and O; the vacancy of a whole WO₆ ion; interstitial In, W and O; the antisites O on W, O on In, W on O, W on In, In on O and In on W. Net charges are in brackets, with any spin. With its electrons paired, each is taken at its usual charges, or, if it has none, at growing charges of both signs, up to one that is too great for it, and beyond 4 only as far as its ions' full charges lead. Unpaired electrons are tried where one of those states has a level for them. A listed state needn't be the defect's stable one anywhere in the gap, and at a high charge may include carriers that the host traps beside it. No molecular ion was calculated as an interstitial. The supercell has 76 atoms, and its images lie 9.5 Å apart. There, at one mean-value k-point, away from Γ, VASP relaxed 137 defect structures with PBEsol, and then, with r²SCAN, each defect's best at each charge that it held. A relaxation stops, often at its first step in the second functional, once it is predicted to gain under 4 meV more in the first or 8 meV in the second, and that gain is counted. One that runs out of steps may have up to 50 meV left. The size correction (after Kumagai and Oba) uses a static permittivity of 18 to 45 by axis.", "A limit is the Fermi level at which the first of these native defects costs nothing, and says nothing of whether a dopant dissolves or is shallow.", "The remaining notes are on the crystal's structure and ground state.", "The gap in r²SCAN is typically 20 to 30% too narrow, by our tests."], "structure": {"cell": {"a": 9.517, "c": 8.951}, "sites": [["In", "18f", 0.0331, 0.2492, 0.6442], ["W", "3a", 0, 0, 0], ["O", "18f", 0.0167, 0.1766, 0.8813], ["O", "18f", 0.0193, 0.2186, 0.3945]], "relaxed_in": "r²SCAN", "starting_structure": "a measured one from the Crystallography Open Database"}, "values": {"host_band_gap_eV": 3.7, "p_type_limit_above_valence_band_eV": 2.08, "n_type_limit_below_conduction_band_eV": 0.02, "growth_for_these_limits": "the best for each doping"}, "ground_state": {"method": "r²SCAN", "program": "our DFT code", "energy_above_hull_meV_per_atom": 7, "magnetic_order": "none"}, "notes_on_the_results": {"notes": ["Aligned by the mean electrostatic potential, HSE06's valence-band top lies 0.75 eV below r²SCAN's, and its conduction-band bottom 0.24 eV above r²SCAN's, whose gap is 2.71 eV with the supercell's settings. These values leave out spin–orbit coupling, which hardly changes the ground state's gap. HSE06 can make a gap this wide too narrow, and both limits too hopeful. In our tests the limits were up to 0.7 eV too hopeful in main-group oxides and nitrides, and the gaps fell shortest in salts, while those of titanates and a tantalate were about right. The chemical potentials are bounded by the crystal's competing phases, calculated in our DFT code with r²SCAN at 0 K, and by O₂ at 1000 K and 1 bar, with free energies from CODATA and the NIST-JANAF tables. Any lower form of its own formula is ignored. These energies put the crystal 7 meV per atom above its competing phases of other formulas, which is within the functional's error, so it is taken as level with them, which narrows the chemical potentials' range or fixes them.", "With r²SCAN, VASP also relaxed the defects that come within 0.2 eV of setting a limit in a larger supercell, of 152 atoms whose images lie 12.5 Å apart, and corrected them likewise. That changed their energies by −0.12 eV for W on In (3+) and +0.37 eV for In on W (3−). The results include those changes, while the structures and the other defects' energies are the first cell's. The first cell alone gave a p-type limit of 2.04 eV and an n-type limit of 0.15 eV. In our tests, doubling the cell once more moved such defects' pinning levels by 0.03 eV on average, either way, and by 0.16 at most.", "p-type limit: 2.08 eV, counted from the valence-band top into the gap. With the Fermi level there, W on In (3+) costs nothing. This is with chemical potentials, counted from the elements at 0 K, of −2.98 eV for In, −5.96 eV for W and −1.10 eV for O, in equilibrium with O₂ gas at 1000 K and 1 bar, solid In₂O₃ from the Materials Project and solid In₂WO₆ (structure by analogy). The limit depends on how stable solid In₂WO₆ really is, for which only a predicted structure was used.", "In that growth, with the Fermi level at the valence-band top, the formation energies, in the order in which the donors would pin it, are −6.25 eV for W on In (3+), −3.51 eV for the O vacancy (2+), −3.08 eV for W on In (2+, spin 1/2), −9.06 eV for the WO₆ vacancy (6+), −8.64 eV for interstitial W (6+), −9.82 eV for W on O (8+), −6.06 eV for interstitial W (5+, spin 1/2), −5.87 eV for the WO₆ vacancy (5+, spin 1/2), −5.38 eV for In on O (5+), −3.13 eV for interstitial In (3+), −7.02 eV for W on O (7+, spin 1/2), −5.07 eV for W on O (6+), −3.12 eV for In on O (4+, spin 1/2), −2.31 eV for W on O (5+, spin 1/2), −0.98 eV for In on O (3+), 0.16 eV for W on O (4+, spin 1), 0.76 eV for interstitial In (2+, spin 1/2), 2.92 eV for W on O (3+, spin 1/2), 2.52 eV for In on O (2+, spin 1/2), 3.92 eV for O on In (2+, spin 1/2), 6.07 eV for W on O (2+), 4.30 eV for interstitial In (+, spin 1), 4.92 eV for O on In (+, spin 1), 5.98 eV for In on O (+), 12.90 eV for O on W (2+), 9.38 eV for O on W (+, spin 1/2) and 9.84 eV for W on O (+, spin 1/2). Where a defect costs more at a greater charge, by these energies it never takes that charge with the Fermi level in the gap. For a lower form of W on O (8+), a lower form of W on O (7+, spin 1/2) and a lower form of In on O (5+) there is only a rough estimate from PBEsol, by which each would pin the Fermi level later. W on In (3+) has 6 O at 1.87 to 2.13 Å, where In had 6 O at 2.07 to 2.29 Å.", "n-type limit: 0.02 eV, counted from the conduction-band bottom into the gap. With the Fermi level there, In on W (3−) costs nothing. By HSE06's edges that is too near the edge to tell whether n-type doping is hindered. This is with chemical potentials, counted from the elements at 0 K, of −1.09 eV for In, −2.18 eV for W and −2.36 eV for O, in equilibrium with solid In₂O₃ from the Materials Project, solid In₂WO₆ (structure by analogy) and solid W₉O₂₆ (structure by analogy). The limit depends on how stable solid In₂WO₆ and solid W₉O₂₆ really are, for which only a predicted structure was used.", "In that growth, with the Fermi level at the conduction-band bottom, the formation energies, in the order in which the acceptors would pin it, are −0.07 eV for In on W (3−), 1.15 eV for the In vacancy (3−), 1.35 eV for interstitial O (3−, spin 1/2), 1.10 eV for interstitial O (2−), 4.02 eV for the W vacancy (6−), 2.02 eV for In on W (2−, spin 1/2), 5.62 eV for the W vacancy (5−, spin 1/2), 7.86 eV for O on W (6−), 8.13 eV for O on W (5−, spin 1/2), 5.01 eV for O on In (3−), 3.52 eV for the In vacancy (2−, spin 1/2), 8.74 eV for O on W (4−), 5.98 eV for O on In (2−, spin 1/2), 3.00 eV for interstitial O (−, spin 1/2), 9.95 eV for O on W (3−, spin 1/2), 8.94 eV for W on O (2−), 11.90 eV for O on W (2−, spin 1), 7.62 eV for O on In (−), 8.50 eV for W on O (−, spin 1/2) and 13.83 eV for O on W (−, spin 1/2). Where a defect costs more at a greater charge, by these energies it never takes that charge with the Fermi level in the gap. In on W (3−) has 6 O at 2.16 Å, where W had 6 O at 1.93 Å.", "O on W (4+), O on W (3+) and O on In (3+) are left out, since each doesn't hold that charge here, and takes electrons from the valence band or from distant atoms. O on W (8−), O on W (7−), O on In (5−), O on In (4−), W on O (4−), W on O (3−), In on O (−), In on W (5−) and In on W (4−) are left out, since each doesn't hold that charge here, and gives electrons to the conduction band or to distant atoms. Whether a defect holds a charge was tested only in PBEsol or r²SCAN, so a state that is left out might be held with the Fermi level between r²SCAN's band edge and HSE06's. The n-type limit lies beyond r²SCAN's own band edge, so such a state could pin the Fermi level sooner. A hole or an electron in a wide orbital that is made of a band's own states is taken to move with that band's edge from r²SCAN to HSE06. The formation energies above include that change, which is 0.24 eV for interstitial In (+, spin 1), 0.24 eV for interstitial In (2+, spin 1/2) and 2.99 eV for O on W (2+)."]}, "run_times": {"this_property": ["Our DFT code, r²SCAN single point (19 atoms, 54 k-points): 5 s on 4 vCPUs (Intel Xeon 6975P-C).", "Our DFT code, HSE06 single point with band energies (19 atoms, 54 k-points, bands at 2 k-points): 58 s on 16 vCPUs (AMD EPYC).", "Our DFT code, r²SCAN single point with band energies (19 atoms, 100 k-points, bands at 4 k-points): 14 s on 4 vCPUs (Intel Xeon Platinum 8488C).", "Our DFT code, r²SCAN DFPT Γ-point phonons, permittivity and Born charges with their ground state (19 atoms, 81 k-points, further k-points of its own for the field's response): 52 s on 16 vCPUs (AMD EPYC).", "pydefect, finite-size charge corrections, 192 runs: 2 to 4 s each on 4 vCPUs, summing to 8.3 min.", "Its runs, timed or not, include those on the perfect crystal, and any on an element, but not those behind its hull of competing phases."]}}